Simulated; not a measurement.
{"formula": "Sc5Ga2Bi", "space_group": "I4/mcm", "property": "a calculation that gave no result", "of": {"calculation": "magnetocrystalline anisotropy", "settings": {"functional": "r2SCAN", "self-consistent": false}}, "method": {"name": "magnetocrystalline anisotropy, for the crystal as relaxed in r²SCAN", "program": "dft"}, "caution": "The crystal's structure or ground state is in some doubt; see the notes after the results.", "structure": {"cell": {"a": 7.384, "c": 12.904}, "sites": [["Sc", "4c", 0, 0, 0], ["Sc", "16l", 0.1589, 0.6589, 0.1425], ["Ga", "8h", 0.3662, 0.8662, 0], ["Bi", "4a", 0, 0, 0.25]], "relaxed_in": "r²SCAN", "starting_structure": "a calculated one from the Alexandria database"}, "ground_state": {"method": "r²SCAN", "program": "dft", "energy_above_hull_meV_per_atom": 2, "magnetic_order": "ferromagnetic"}, "notes_on_the_results": {"notes": ["The anisotropy is not settled, since the spins' response to spin–orbit coupling could not be solved.", "The remaining notes are on the crystal's structure and ground state.", "DFT often gives a metal weak moments that the real one lacks, so this one's may not be real."]}, "run_times": {"this_calculation": ["r²SCAN single point with force-theorem magnetic anisotropy, stopped by an error (16 atoms, 5×5×5 k-mesh, spin-polarised): 59 s on 16 vCPUs (Intel Xeon)."]}}